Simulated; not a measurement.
{"material": "amorphous Al₄₅Si₃₅Ti₁₃Ba₇ oxide", "nominal_atomic_percent": {"Al": 16.64, "Ba": 2.59, "O": 63.03, "Si": 12.94, "Ti": 4.81}, "how_its_cells_were_made": "The learned potential PET-MAD-S 1.6 cooled 6 melts of about 100 atoms (starting temperature 3700 to 4400 K) at 82 to 97 K/ps, with its pressure corrected to DFT's, to 45% of their starting temperature, and then to 300 K in a few ps. VASP, in r²SCAN+rVV10 without spin, then relaxed each glass's atoms and volume at 0 K. Springs kept the hot anions from pairing. So fast a quench leaves more disorder than a real glass has, and the composition may really crystallise or unmix.", "cell": "Number 4 of 6. One cell's values scatter about the glass's.", "atoms_in_the_cell": {"Al": 16, "Ba": 3, "O": 61, "Si": 13, "Ti": 4}, "structure": {"method": "A learned potential's quench, last relaxed in r²SCAN+rVV10 by our DFT code.", "cubic_cell_side_angstrom": 10.754, "positions_angstrom": {"Al": [[2.28, 8.82, 7.61], [3.1, 10.18, 4.97], [6.34, 5.66, 8.63], [0.12, 0.09, 3.91], [5.17, 6.14, 1.94], [5.45, 9.64, 6.47], [3.53, 3.49, 3.23], [8.52, 0.82, 5.99], [7.5, 4.87, 0.61], [7.45, 7.45, 3.02], [3.51, 4.84, 7.53], [7.82, 8.65, 5.57], [6.51, 2.46, 5.48], [4.75, 4.09, 10.34], [9.21, 9.91, 10.68], [9.33, 4.82, 9.27]], "Ba": [[0.4, 2.57, 6.72], [2.34, 8.62, 0.79], [7.11, 1.38, 8.92]], "O": [[4.8, 4.8, 8.72], [5.2, 1.94, 6.56], [1.1, 7.58, 6.78], [7.35, 10.23, 6.26], [5.81, 10.52, 2.28], [10.15, 5.79, 8.08], [7.39, 3.41, 1.66], [6.21, 8.02, 6.28], [4.97, 6.37, 3.93], [7.54, 9.74, 0.47], [6.87, 5.41, 6.97], [4.93, 9.35, 0.13], [10.35, 7.27, 4.71], [0.59, 5.15, 5.75], [9.83, 3.15, 9.18], [3.07, 3.92, 0.06], [7.29, 9.21, 3.89], [7.0, 5.68, 2.46], [9.26, 5.21, 0.34], [2.19, 4.35, 2.52], [3.53, 9.19, 6.42], [2.88, 0.62, 0.8], [2.38, 6.63, 4.36], [7.57, 4.72, 9.48], [9.19, 9.23, 9.06], [7.86, 2.34, 6.55], [2.01, 5.55, 8.01], [4.91, 2.37, 10.16], [5.02, 10.26, 4.84], [3.67, 1.82, 3.03], [3.49, 6.28, 1.27], [3.5, 4.21, 4.78], [0.71, 7.39, 2.49], [10.6, 3.05, 0.95], [0.98, 5.44, 0.54], [1.13, 1.01, 2.85], [6.6, 3.92, 4.47], [9.98, 9.53, 3.28], [7.76, 6.96, 4.73], [6.13, 7.31, 9.08], [9.6, 8.93, 6.41], [10.5, 9.1, 0.77], [5.54, 10.01, 8.18], [5.77, 5.33, 0.34], [2.99, 3.19, 7.32], [4.26, 5.99, 6.32], [3.43, 0.94, 8.44], [6.04, 7.87, 1.9], [1.14, 9.66, 5.08], [9.9, 1.02, 4.95], [1.27, 1.94, 9.76], [10.32, 4.93, 2.85], [8.83, 7.52, 2.04], [0.87, 9.8, 7.99], [6.94, 1.19, 4.29], [2.78, 0.99, 5.83], [9.5, 0.58, 7.51], [9.59, 0.88, 10.5], [3.19, 8.28, 8.99], [4.97, 4.2, 2.45], [2.98, 10.04, 3.18]], "Si": [[10.5, 4.63, 1.28], [6.58, 4.08, 2.87], [3.65, 1.74, 6.98], [0.22, 8.42, 5.6], [10.02, 9.86, 7.87], [10.52, 2.18, 10.32], [2.67, 0.72, 2.45], [10.17, 8.36, 2.19], [6.16, 9.38, 1.19], [3.67, 5.81, 4.79], [0.72, 5.94, 7.16], [6.29, 10.55, 3.82], [2.45, 5.03, 1.08]], "Ti": [[0.66, 6.03, 3.89], [6.25, 6.29, 5.62], [4.99, 8.65, 9.2], [3.11, 1.72, 10.07]]}}, "density": {"method": "The volume that VASP's r²SCAN+rVV10 gave after the learned potential's quench.", "known_error": "It was 4% from the measured density (root mean square) in 45 oxide glasses and dense films.", "g_per_cm3": 3.17}, "thermal_conductivity": {"method": "Calculated by the harmonic theory of Allen and Feldman, in r²SCAN+rVV10 without spin, by our plane-wave PAW DFT code. That relaxed the cell's atoms again at its volume, to 0.003 eV/Å, and found its force constants by perturbation theory, at 500 eV and Γ. They were interpolated to 4×4×4 wavevectors, with the long-ranged forces of the Born charges. A mode's diffusivity sums its couplings to the others by the heat flux, and we gave that sum's delta function a Gaussian's standard deviation of 1.5 meV, which is four spacings of the lower half of the modes. The modes have Bose–Einstein statistics, and the structure is frozen at every temperature. Anharmonicity, the long free paths of sound waves, any electrons' heat and a film's interfaces are left out.", "known_error": "It usually reads low, and it failed its check on films. For about 55 bulk oxide glasses at room temperature, it gave a median 0.8 of the measured value, and 0.65 to 1.1 for eight in ten. About a quarter of those were measured as diffusivities, which we multiplied by our own heat capacities. For 19 oxide and nitride films the median was 0.8 too, but that range was 0.5 to 1.6, and it predicted the changes between one laboratory's films no better than assuming none. In–Zn and In–Ga–Zn oxides read 0.45 to 0.75, and no oxide of Hf or Zr could be checked. Other temperatures are nearly unchecked, and the cold values can be much lower still, as Si₃N₄'s was at 100 K.", "at_300_k_w_per_m_k": 0.901, "along_x_y_and_z_at_300_k_w_per_m_k": [0.934, 0.817, 0.954], "by_temperature_w_per_m_k": {"100 K": 0.416, "150 K": 0.598, "200 K": 0.73, "250 K": 0.828, "300 K": 0.901, "400 K": 1.0, "500 K": 1.06, "600 K": 1.1}}, "dielectric_response": {"method": "Perturbation theory in r²SCAN+rVV10 by our DFT code, on a shifted 2×2×2 mesh, with the ions' part from the harmonic modes at Γ. One soft mode can dominate that part in a cell.", "known_error": "These weren't themselves checked against measurements. In 356 oxide cells both constants were a median 2% above those of a method in VASP, whose static constant erred by about 25% against measured oxides. That one was 1.6 to 1.8 times too high for five of nine films with much La or Zr, and only 0.4 to 0.6 of the four highest measured constants, those of Nb₂O₅, SrTa₂O₆, LaLuO₃ and a bismuth borate.", "electronic_dielectric_constant": 2.8, "static_dielectric_constant": 8.26, "mean_born_charges_e": {"Al": 2.81, "Ba": 2.71, "O": -1.81, "Si": 3.2, "Ti": 3.94}}, "run_times": ["r²SCAN+rVV10 relaxation, perturbation theory with a field and Allen–Feldman sums in our DFT code (97 atoms): 374 s on 16 vCPUs (AMD EPYC)."]}